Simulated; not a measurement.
{"formula": "CrGeS3", "space_group": "R-3", "property": "band gap", "method": {"name": "HSE06, without phonons or spin–orbit coupling", "program": "dft", "known_error": "In our tests on 44 magnetic insulators of 3d metals, HSE06 missed the measured gap, mostly an edge of absorption, by 0.7 eV on average, and was usually too wide."}, "notes": ["HSE06's band edges were sought on its k-mesh, at points where the ground state's bands lie at or near their edges, and where its own levels pointed to a narrower gap. So a place that symmetry doesn't fix is usually taken from those bands, and is only rough.", "HSE06 can open a false gap in a magnetic chalcogenide, pnictide or intermetallic compound of V, Cr, Fe, Co or Ni that is really a metal, or make a real gap far too wide: in one of our tests three times the measured one.", "Coordinates of k are in the reciprocal axes of the conventional cell.", "The remaining notes are on the crystal's structure and ground state.", "r²SCAN+rVV10 can choose the wrong magnetic order, or give one to a crystal that really has none."], "values": {"band_gap_eV": 2.49, "gap_type": "indirect, but nearly direct", "valence_top_at": "near k = (0.25, 0.21, 1.27)", "conduction_bottom_at": "near k = (0.2, 0.2, 1.3)", "least_direct_gap_eV": 2.51, "least_direct_gap_at": "near k = (0.2, 0.2, 1.3)"}, "structure": {"cell": {"a": 5.987, "c": 18.722}, "sites": [["Cr", "6c", 0, 0, 0.1661], ["Ge", "6c", 0, 0, 0.4384], ["S", "18f", 0.0021, 0.3677, 0.4175]], "relaxed_in": "r²SCAN+rVV10", "starting_structure": "a calculated one from the Alexandria database"}, "ground_state": {"method": "r²SCAN+rVV10", "program": "dft", "energy_above_hull_meV_per_atom": 30, "band_gap_eV": 1.77, "magnetic_order": "antiferromagnetic"}, "notes_on_the_results": {"notes": ["At their nearest, the two edges' k-points lie 0.07 Å⁻¹ apart."]}, "run_times": {"this_property": ["HSE06 single point with band energies (10 atoms, 50 k-points, bands at 6 k-points, spin-polarised): 70 s on 16 vCPUs (AMD EPYC)."]}}